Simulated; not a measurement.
{"material": "amorphous SiO₂/largely crystalline HfO₂ with an oxide layer of 50% Nb and 50% Tb", "family": "dipole layers between amorphous silica and largely crystalline hafnia", "design": {"dopant": "Nb", "codopant": "Tb", "share": 50}, "added_cations_1e14_per_cm2": {"Nb": 3.63, "Tb": 3.63}, "method": "Learned potentials made this structure. NEP89 quenched the two films, and PET-MAD relaxed them, and then, with every mass set to 25 u, melted the middle of the stack at 5000 K, held it at 3200 K for 4.5 ps, cooled it to 1400 K in 9 ps and then to 100 K, and relaxed it. r²SCAN in our DFT code at 500 eV (PAW, Γ point, dipole correction) then relaxed it for up to 12 steps, towards 0.12 eV/Å. Atoms tagged 0 stayed where the potentials put them, and those tagged 2 moved as one body. The undoped stacks' and crystalline oxides' values were calculated beforehand in our DFT code, with the same PAW files. A threshold shift is the vacuum step of a blank, which is the same stack with a layer of HfO₂, less this stack's. The learned potential is poor for open 4f shells, so it melted Y in place of Tb, and only the DFT relaxation tells the two apart. There Tb is trivalent, with its 4f electrons held in the core, so their levels are left out of the gap.", "check_against_measurements": "This method missed its check: for six elements, differences between mean shifts were 0.32 V off, where 0.25 was allowed and predicting no change gives 0.44. That supports a large change's direction, and not its size. The other quantities are unchecked. No measured shift was compared for Nb. No measured shift was compared for Tb.", "limits": "There is no silicon channel, gate metal or fixed charge, and the layer was put at the interface by hand. The potentials have no explicit long-range electrostatics. PET-MAD's energies favour large dipoles more than r²SCAN's do, so it probably exaggerates differences between layers. The slab's free faces can set its gap. The melt's height is fixed by an assumed volume for each oxide, which the added thickness mostly repeats.", "note": "This is one small glass. Its step scatters from glass to glass by 0.6 to 1.2 V, depending on the layer, so only the mean of many is a prediction. A state's shares are as our DFT code divides it among the atoms, and another division would give other shares.", "caution": "Some of these results are doubtful; see the notes after them.", "zero_of_the_shifts": "The blank only adds HfO₂ to HfO₂, which should shift nothing, yet its vacuum step lies 0.26 ± 0.05 V from that of the stack with no layer, for an unknown cause. So the zero of these shifts is unsure by about that much, and those from the blank were mostly more negative than the measured ones. This layer's mean shift is negative from the blank and positive from the stack with no layer, so the calculation doesn't show which way it moves a threshold.", "threshold_shift_of_all_cells_V": {"mean": -0.138, "standard_error": 0.072, "cells": 128, "mean_from_the_stack_with_no_layer": 0.127}, "r2SCAN": {"vacuum_step_hafnia_less_silica_eV": -0.633, "slab_gap_eV": 2.655, "highest_filled_state_shares": {"O": 0.95, "Si": 0.0, "Hf": 0.05, "Nb": 0.0, "Tb": 0.0}, "lowest_empty_state_shares": {"O": 0.31, "Si": 0.03, "Hf": 0.0, "Nb": 0.66, "Tb": 0.0}, "threshold_shift_V": -0.662, "largest_force_left_eV_per_angstrom": 0.103, "dopants": {"Nb": {"effective_coordination_number": 4.96, "oxygen_bond_angstrom": 1.932, "share_of_its_oxygens_on_Si": 0.3, "share_of_its_oxygens_on_Hf": 0.55}, "Tb": {"effective_coordination_number": 5.03, "oxygen_bond_angstrom": 2.273, "share_of_its_oxygens_on_Si": 0.37, "share_of_its_oxygens_on_Hf": 0.58}}, "Si_O_Si_bridges": 41, "oxygens_on_one_Si": 14, "O_O_bonds": 0}, "structure_from_the_learned_potentials": {"cell_angstrom": [10.5, 10.5, 29.0], "elements": "O O Si O O O O Si O O O Si O O O Si O Si Si O O O O O O O Si O Si Si O O O Si O O Si O Si O Si O O O O Si O O Si O Si O O O O Si O O Si O O Si Si O O Si Si O Si Si O O O O Hf O O O O O O O O O Hf Hf O Hf Hf O O Hf O Hf O O O Hf O Hf Hf O O O O O O Hf Hf O O O Hf Hf O O Hf O Hf O O Hf O O O Hf O O O O Hf Hf O Hf O O O Hf O O O O Hf Hf Nb O O O O Tb Tb Nb Nb O O O Tb O Nb O O O O O O O O Tb", "tags": "100010011000011001001011001001101010111110011001111100111000010011110011221211122212221211122112112121212221221112121211222212211112221121112121111111111111111111111111", "positions_angstrom": [[6.43, 9.124, 9.709], [10.329, 9.98, 5.293], [3.38, 1.358, 5.996], [6.757, 5.049, 8.19], [0.254, 9.097, 9.992], [6.169, 8.656, 5.493], [4.841, 9.188, 7.675], [2.319, 0.611, 13.105], [4.785, 5.928, 9.868], [3.032, 5.545, 5.068], [8.821, 7.913, 5.369], [7.364, 7.682, 6.036], [7.902, 3.769, 6.221], [4.853, 9.168, 13.093], [3.167, 2.397, 10.315], [0.332, 0.782, 6.112], [10.494, 8.426, 7.402], [4.127, 2.109, 9.022], [10.331, 9.633, 8.491], [9.469, 2.91, 8.217], [8.478, 7.721, 10.273], [4.723, 3.605, 8.817], [3.569, 7.166, 11.93], [5.118, 0.863, 9.374], [10.488, 4.592, 6.513], [1.016, 7.548, 5.102], [10.033, 3.779, 9.484], [3.54, 8.05, 5.73], [9.413, 3.357, 6.657], [3.808, 8.812, 11.93], [9.042, 9.857, 11.964], [0.295, 0.471, 7.715], [10.278, 2.657, 10.622], [10.304, 8.426, 5.771], [2.503, 9.724, 12.296], [1.853, 0.997, 5.676], [9.664, 8.637, 11.176], [8.64, 7.694, 14.449], [3.171, 3.133, 11.781], [10.471, 5.748, 14.491], [0.414, 2.644, 12.103], [9.912, 2.078, 5.789], [6.963, 6.157, 5.733], [6.696, 4.296, 10.618], [0.892, 4.544, 8.985], [3.625, 4.202, 5.834], [1.872, 6.428, 7.234], [6.823, 0.293, 14.733], [7.753, 8.601, 9.019], [4.005, 9.174, 10.332], [5.728, 4.7, 9.37], [0.891, 1.144, 12.51], [3.558, 1.579, 7.603], [3.666, 2.724, 5.145], [3.247, 5.019, 16.298], [5.026, 9.733, 9.222], [3.394, 1.866, 12.827], [4.324, 0.111, 5.529], [2.386, 6.914, 5.75], [5.187, 4.408, 6.202], [7.48, 7.823, 7.636], [4.867, 5.168, 16.391], [4.714, 9.126, 6.074], [2.556, 3.998, 7.058], [7.665, 2.767, 14.468], [10.108, 7.265, 13.874], [4.602, 5.999, 11.502], [1.666, 3.666, 12.113], [6.7, 4.818, 6.579], [1.29, 4.928, 7.47], [9.887, 0.187, 15.201], [8.72, 9.845, 8.701], [6.413, 5.775, 23.868], [1.163, 8.529, 22.107], [4.46, 1.045, 19.786], [1.154, 5.802, 21.916], [9.798, 7.165, 19.92], [6.476, 9.876, 20.311], [5.58, 6.316, 15.544], [4.667, 8.531, 22.095], [4.665, 0.556, 21.91], [6.413, 0.525, 23.863], [6.509, 1.919, 19.859], [2.91, 5.777, 23.861], [9.916, 9.649, 22.404], [8.161, 1.812, 23.5], [2.928, 5.196, 20.138], [8.162, 7.061, 23.497], [1.249, 0.996, 19.609], [1.316, 2.574, 18.187], [2.807, 1.908, 20.43], [4.663, 1.814, 23.494], [4.662, 3.28, 22.105], [0.86, 9.665, 15.815], [8.006, 7.207, 17.946], [9.913, 8.214, 23.932], [5.322, 5.287, 17.994], [8.154, 0.675, 19.852], [6.411, 8.216, 23.919], [4.773, 6.021, 19.832], [4.662, 7.066, 23.489], [9.805, 2.882, 13.23], [6.41, 2.966, 23.928], [7.254, 1.908, 17.301], [1.159, 3.277, 22.104], [9.91, 5.772, 23.868], [8.169, 8.526, 22.107], [9.854, 8.657, 18.565], [9.908, 4.396, 22.397], [9.909, 2.964, 23.925], [6.529, 7.154, 20.032], [9.997, 4.623, 20.196], [8.158, 5.93, 19.735], [2.909, 4.397, 22.397], [9.971, 9.969, 20.258], [2.916, 8.216, 23.918], [6.372, 8.676, 18.638], [9.916, 0.524, 23.876], [10.09, 3.571, 18.236], [8.168, 4.416, 18.353], [2.91, 2.965, 23.924], [2.916, 9.649, 22.393], [8.168, 0.55, 21.919], [4.664, 5.801, 21.912], [10.374, 8.017, 16.73], [1.161, 1.813, 23.496], [2.917, 0.525, 23.861], [2.285, 0.288, 14.7], [2.883, 0.647, 18.18], [6.363, 4.621, 20.242], [6.367, 3.409, 18.482], [6.413, 4.398, 22.399], [8.159, 3.273, 22.104], [1.16, 7.063, 23.496], [4.624, 1.225, 15.797], [6.263, 8.647, 16.521], [8.16, 5.8, 21.915], [1.086, 6.013, 19.806], [8.168, 9.789, 18.371], [2.815, 9.772, 20.228], [1.158, 0.554, 21.915], [9.703, 1.924, 19.423], [6.419, 9.649, 22.394], [7.446, 7.124, 15.954], [9.133, 4.157, 14.73], [4.491, 2.7, 18.538], [1.698, 7.632, 18.75], [8.415, 5.114, 12.871], [4.11, 4.465, 11.951], [8.738, 0.749, 13.593], [3.139, 2.519, 16.939], [3.018, 9.136, 18.378], [7.833, 5.699, 11.333], [6.121, 6.394, 11.989], [10.072, 7.412, 12.213], [5.479, 3.648, 16.188], [1.497, 6.55, 16.332], [0.828, 10.02, 17.964], [6.429, 1.876, 15.654], [4.348, 7.711, 18.811], [0.89, 8.103, 14.436], [8.009, 5.185, 15.706], [2.831, 8.654, 16.459], [10.011, 3.404, 16.153], [4.875, 10.03, 18.31], [9.135, 4.974, 10.1], [0.678, 5.284, 17.946], [4.764, 9.6, 15.187]]}, "structure_after_r2SCAN": {"cell_angstrom": [10.5, 10.5, 29.0], "elements": "O O Si O O O O Si O O O Si O O O Si O Si Si O O O O O O O Si O Si Si O O O Si O O Si O Si O Si O O O O Si O O Si O Si O O O O Si O O Si O O Si Si O O Si Si O Si Si O O O O Hf O O O O O O O O O Hf Hf O Hf Hf O O Hf O Hf O O O Hf O Hf Hf O O O O O O Hf Hf O O O Hf Hf O O Hf O Hf O O Hf O O O Hf O O O O Hf Hf O Hf O O O Hf O O O O Hf Hf Nb O O O O Tb Tb Nb Nb O O O Tb O Nb O O O O O O O O Tb", "tags": "100010011000011001001011001001101010111110011001111100111000010011110011221211122212221211122112112121212221221112121211222212211112221121112121111111111111111111111111", "positions_angstrom": [[6.443, 9.167, 9.7], [10.329, 9.98, 5.293], [3.38, 1.358, 5.996], [6.757, 5.049, 8.19], [0.292, 9.088, 9.953], [6.169, 8.656, 5.493], [4.841, 9.188, 7.675], [2.351, 0.63, 12.969], [4.788, 5.953, 9.817], [3.032, 5.545, 5.068], [8.821, 7.913, 5.369], [7.364, 7.682, 6.036], [7.902, 3.769, 6.221], [4.822, 9.229, 12.969], [3.117, 2.424, 10.254], [0.332, 0.782, 6.112], [10.494, 8.426, 7.402], [4.12, 2.115, 9.012], [10.331, 9.633, 8.491], [9.469, 2.91, 8.217], [8.484, 7.728, 10.219], [4.723, 3.605, 8.817], [3.551, 7.172, 11.879], [5.11, 0.873, 9.383], [10.488, 4.592, 6.513], [1.016, 7.548, 5.102], [10.027, 3.804, 9.463], [3.54, 8.05, 5.73], [9.413, 3.357, 6.657], [3.775, 8.816, 11.842], [9.05, 9.838, 11.868], [0.295, 0.471, 7.715], [10.299, 2.685, 10.583], [10.304, 8.426, 5.771], [2.465, 9.744, 12.141], [1.853, 0.997, 5.676], [9.698, 8.62, 11.112], [8.706, 7.771, 14.271], [3.188, 3.164, 11.718], [10.526, 5.804, 14.367], [0.453, 2.697, 12.049], [9.912, 2.078, 5.789], [6.963, 6.157, 5.733], [6.686, 4.308, 10.609], [0.896, 4.557, 8.981], [3.625, 4.202, 5.834], [1.872, 6.428, 7.234], [6.84, 0.39, 14.565], [7.75, 8.626, 9.002], [3.984, 9.132, 10.243], [5.725, 4.702, 9.365], [0.925, 1.19, 12.413], [3.558, 1.579, 7.603], [3.666, 2.724, 5.145], [3.333, 5.093, 16.068], [5.03, 9.745, 9.205], [3.438, 1.875, 12.715], [4.324, 0.111, 5.529], [2.386, 6.914, 5.75], [5.187, 4.408, 6.202], [7.48, 7.823, 7.636], [4.948, 5.281, 16.164], [4.714, 9.126, 6.074], [2.556, 3.998, 7.058], [7.686, 2.881, 14.312], [10.175, 7.308, 13.748], [4.601, 6.024, 11.453], [1.702, 3.717, 12.076], [6.7, 4.818, 6.579], [1.29, 4.928, 7.47], [9.949, 0.303, 15.033], [8.724, 9.862, 8.683], [6.456, 5.931, 23.631], [1.206, 8.685, 21.87], [4.523, 1.181, 19.548], [1.198, 5.958, 21.679], [9.842, 7.288, 19.713], [6.494, 10.039, 20.065], [5.632, 6.421, 15.283], [4.71, 8.687, 21.859], [4.709, 0.712, 21.674], [6.457, 0.681, 23.626], [6.563, 2.078, 19.656], [2.954, 5.933, 23.625], [9.959, 9.805, 22.168], [8.205, 1.968, 23.263], [2.978, 5.333, 19.912], [8.205, 7.217, 23.261], [1.29, 1.128, 19.398], [1.354, 2.687, 18.0], [2.863, 2.021, 20.197], [4.706, 1.97, 23.257], [4.705, 3.436, 21.868], [0.891, 9.744, 15.644], [8.052, 7.322, 17.748], [9.956, 8.37, 23.695], [5.384, 5.446, 17.761], [8.186, 0.816, 19.614], [6.454, 8.372, 23.682], [4.815, 6.166, 19.605], [4.706, 7.222, 23.252], [9.847, 2.95, 13.157], [6.454, 3.122, 23.692], [7.305, 1.993, 17.136], [1.202, 3.433, 21.868], [9.953, 5.928, 23.631], [8.212, 8.682, 21.87], [9.899, 8.776, 18.37], [9.952, 4.552, 22.161], [9.953, 3.12, 23.688], [6.569, 7.298, 19.817], [10.048, 4.76, 19.974], [8.194, 6.067, 19.514], [2.953, 4.553, 22.161], [10.012, 10.105, 20.027], [2.96, 8.372, 23.682], [6.418, 8.803, 18.421], [9.96, 0.68, 23.64], [10.135, 3.694, 18.074], [8.219, 4.537, 18.149], [2.954, 3.121, 23.688], [2.959, 9.805, 22.157], [8.212, 0.706, 21.683], [4.707, 5.957, 21.675], [10.408, 8.119, 16.538], [1.204, 1.969, 23.26], [2.961, 0.681, 23.624], [2.365, 0.312, 14.554], [2.935, 0.778, 17.953], [6.396, 4.772, 20.007], [6.417, 3.551, 18.268], [6.456, 4.554, 22.162], [8.203, 3.429, 21.868], [1.203, 7.219, 23.259], [4.653, 1.382, 15.599], [6.298, 8.727, 16.325], [8.204, 5.956, 21.679], [1.137, 6.148, 19.581], [8.214, 9.906, 18.149], [2.863, 9.9, 20.006], [1.202, 0.71, 21.679], [9.742, 2.059, 19.242], [6.463, 9.805, 22.157], [7.492, 7.229, 15.767], [9.147, 4.238, 14.616], [4.538, 2.843, 18.321], [1.724, 7.768, 18.545], [8.435, 5.18, 12.778], [4.141, 4.478, 11.885], [8.742, 0.812, 13.437], [3.16, 2.681, 16.726], [3.056, 9.278, 18.174], [7.822, 5.753, 11.26], [6.115, 6.432, 11.934], [10.154, 7.394, 12.089], [5.598, 3.775, 16.001], [1.594, 6.653, 16.138], [0.887, 10.138, 17.754], [6.467, 1.977, 15.494], [4.378, 7.852, 18.604], [0.95, 8.178, 14.263], [8.032, 5.288, 15.578], [2.874, 8.728, 16.264], [10.034, 3.47, 16.009], [4.923, 10.164, 18.047], [9.114, 4.999, 10.032], [0.766, 5.38, 17.737], [4.768, 9.722, 15.074]]}, "notes_on_the_results": {"known_limit": "Where our DFT code holds a lanthanide's 4f shell in the core, it uses pslibrary's PAW files with an added f projector. That projector was set by agreement with VASP, so a repeat in VASP isn't wholly independent. "}, "run_times": ["melt and quench of 2 cells with the learned potential PET-MAD, 64 runs (168 atoms): 2,110 to 5,756 s each on 4 vCPUs (AMD EPYC, Intel Xeon).", "r²SCAN relaxation in our DFT code, 128 runs (168 atoms): 141 to 1,227 s each on 16 vCPUs (AMD EPYC, Intel Xeon).", "HSE06 single point in our DFT code, 4 runs (168 atoms): 643 to 1,823 s each on 16 vCPUs (AMD EPYC, Intel Xeon)."]}